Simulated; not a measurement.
{"formula": "InBi", "space_group": "P4/nmm", "property": "dilute substitutional solute", "of": {"solute": "Mn"}, "method": {"name": "r²SCAN+rVV10 supercell, relaxed in a fixed cell and corrected for its strain", "program": "dft", "known_error": "In pure non-magnetic metals, plain r²SCAN missed 22 measured heats of solution by 0.13 eV on average and up to 0.5, 32 changes of volume by 0.6 Å³ and up to 3.8, with transition metals' the worst, and 18 bindings with a vacancy by 0.07 eV and up to 0.2, and all three heats at saturation were 0.3 to 0.7 eV too high; no compound was checked."}, "notes": ["One atom of Mn took the place of one of In or Bi in a supercell of 48 atoms that repeats every 9.7 Å, and the atoms were relaxed in the fixed cell. Each of two unlike sites was calculated.", "The values leave out spin–orbit coupling.", "The remaining notes are on the crystal's structure and ground state.", "A real form can lie above another if it is made at high pressure or temperature. DFT can also misrank two forms, as r²SCAN puts rutile above anatase, and hcp Co above bcc."], "caution": "The crystal's structure or ground state is in some doubt; see the notes after the results.", "structure": {"origin_choice": 2, "cell": {"a": 4.863, "c": 5.157}, "sites": [["In", "2a", 0.75, 0.25, 0], ["Bi", "2c", 0.25, 0.25, 0.3667]], "relaxed_in": "r²SCAN+rVV10", "starting_structure": "a measured one from the Crystallography Open Database"}, "values": {"replaces": "In", "heat_of_solution_from_its_element_eV": 0.67, "chemical_potential_of_the_replaced_atom_for_that_heat_from_its_element_eV": -0.05, "heat_of_solution_at_saturation_eV": 0.77, "change_of_volume_Å3_per_solute_atom": -5.8, "solute_moment_μB": 4.5}, "ground_state": {"method": "r²SCAN+rVV10", "program": "dft", "energy_above_hull_meV_per_atom": 12, "magnetic_order": "none"}, "notes_on_the_results": {"notes": ["Its heat of solution on In is 0.67 eV, counted from antiferromagnetic δ-Mn (space group Im-3m, lower in r²SCAN+rVV10 than its usual form). That is for the growth of the host that favours the solute most, with a chemical potential, counted from the element at 0 K, of −0.05 eV for In, in equilibrium with elemental Bi. The heat would be 1.22 eV on Bi, in the growth that favours each. So those differences needn't be site preferences. The Mn prefers the site of In to that of Bi by 0.60 eV where the host is grown poorest in In, and the site of In to that of Bi by 0.49 eV where it is poorest in Bi. At saturation the heat on In is 0.77 eV, with chemical potentials, counted from the elements at 0 K, of −0.10 eV for Mn and −0.05 eV for In, in equilibrium with solid MnBi from the Materials Project. The higher the heat at saturation, the less dissolves.", "With the Mn on In, relaxing moves the nearest atoms: 4 Bi by 0.08 Å inwards; 4 In by 0.08 Å inwards. The Mn stays on the site, and as nearest neighbours has 4 Bi at 3.00 Å and 4 In at 3.36 Å. By the cell's stress and the host's bulk modulus, each atom of Mn would shrink the crystal by 5.8 Å³, or 19% of a mean atom's volume. The Mn has a moment of 4.46 μB. A real solute's may fluctuate or be screened, which this calculation can't show, and its size and heat depend on it. The cell has a net moment of 4.56 μB, along the solute's.", "On Bi the Mn would change the volume by −14.0 Å³, has a moment of 4.45 μB, and has 4 In at 3.03 Å and 4 Bi at 3.41 Å.", "No site between the atoms was calculated. Each cell was relaxed again after the Mn had been pushed 0.3 Å off its place, so that no symmetry could hold it. That gained no more than 0.02 eV. A lower form may still have been missed. Zero-point motion and the entropy of vibrations are left out.", "The remaining notes are on the crystal's structure and ground state.", "Its cell's c ends 8% longer than in the measured structure from which it began, which is beyond the usual error.", "The crystal lies 12 meV per atom above another structure of this formula, one from the Materials Project in space group F-43m.", "Spin–orbit coupling takes the ground state's density of states at the Fermi level from 0.23 to 0.16 per eV per atom."]}, "run_times": {"this_property": ["Choice of a supercell: 4 s on 16 vCPUs (AMD EPYC).", "r²SCAN+rVV10 single point (4 atoms, 1,200 k-points): 11 s on 4 vCPUs (AMD EPYC).", "r²SCAN+rVV10 single point, 2 runs (4 atoms, 1,200 k-points): 13 to 14 s each on 4 vCPUs (AMD EPYC).", "r²SCAN+rVV10 single point, 4 runs (48 atoms, spin-polarised): from 51 s (18 k-points) to 3.1 min (100 k-points) on 16 vCPUs (AMD EPYC), summing to 7.6 min.", "r²SCAN+rVV10 relaxation in a fixed cell, 8 runs (48 atoms, 18 k-points): from 52 s (4 steps) to 4.9 min (spin-polarised, 8 steps) on 16 vCPUs (AMD EPYC), summing to 17 min.", "Together these used 6.7 vCPU-hours.", "Its runs, timed or not, include those on the perfect crystal, but not any shared ones behind its elements' energies and its competing phases."]}}